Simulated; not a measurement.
{"formula": "Cs2KMnF6", "space_group": "I4/mmm", "property": "the elastic constants, and the bulk, shear and Young's moduli", "method": {"name": "small strains, starting from the crystal as relaxed in PBE+U (U = 3.9 eV on Mn)", "program": "our DFT code", "run_in": "PBE+U", "as_run": ["Our DFT code strained the relaxed crystal, in PBE+U."], "by_quantity": ["elastic constant C₁₁, elastic constant C₁₂, elastic constant C₁₃, elastic constant C₃₃, elastic constant C₄₄, elastic constant C₆₆: PBE+U; in the listed cell's axes, as a mean over any domains of the calculated I4/mmm structure"], "in_general": "The cell is strained slightly along each independent direction, its atoms are relaxed, and the elastic constants are read from the stresses, in the ground state's own method and magnetic order. The moduli are Hill's means for a dense polycrystal at 0 K. They say how a perfect crystal gives at first, and nothing of when it yields or breaks. Our DFT code, VASP or ABINIT gives the forces and stresses, and our own scripts fit the constants to them. Outside our DFT code they also relax the atoms, and they correct VASP's stress for its cutoff."}, "notes": ["Our DFT code strained the relaxed crystal, in PBE+U."], "values": {"bulk_modulus_in_GPa": 31, "shear_modulus_in_GPa": 15, "Young's_modulus_in_GPa": 39}, "structure": {"cell": {"a": 6.412, "c": 9.546}, "sites": [["Cs", "4d", 0, 0.5, 0.25], ["K", "2a", 0, 0, 0], ["Mn", "2b", 0, 0, 0.5], ["F", "4e", 0, 0, 0.2738], ["F", "8h", 0.2906, 0.2906, 0]], "relaxed_in": "PBE+U (U = 3.9 eV on Mn)", "starting_structure": "a calculated one from the Materials Project"}, "notes_on_the_results": {"notes": ["Elastic constants in GPa (atoms relaxed under strains of about 1%, x along a and y in the plane of a and b): C₁₁ = 49.5, C₁₂ = 25.7, C₁₃ = 17.3, C₃₃ = 56.0, C₄₄ = 13.3, C₆₆ = 19.0.", "A polycrystal, by Hill's mean: bulk modulus 30.6 GPa, shear modulus 15.1 GPa, Young's modulus 39.0 GPa, Poisson's ratio 0.29."]}, "run_times": {"this_calculation": ["Our DFT code, PBE+U relaxation in a fixed cell for the elastic constants, 4 runs (10 atoms, 5×5×5 k-mesh, spin-polarised): from 8 s (4 steps) to 10 s (5 steps) on 16 vCPUs (AMD EPYC), summing to 35 s.", "Our DFT code, PBE+U relaxation in a fixed cell for the elastic constants (10 atoms, 5×5×5 k-mesh, spin-polarised, 1 step): 6 s on 4 vCPUs (AMD EPYC).", "Together these used 9.7 vCPU-minutes."]}}